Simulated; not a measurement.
{"series": "the reactions of one O vacancy (at O246, a vacancy of O) in a stack of SiO₂ on the polar faces of GaN, by the reagent", "what_changes": "the reagent", "about": "These values are gathered from the members' own records, and the series may have further members that aren't given here. A pair of members is compared in the methods that have both. The methods disagree on it if two put it in opposite orders, each by more than any stated margin, and it's otherwise too close to tell if one is within that margin. Signs are counted likewise. A percentage is null where the mean size is within the margin. Agreement between methods doesn't show that they're right.", "quantities": [{"quantity": "the barrier from the start, in eV", "methods_and_checks": [{"for": ["H that leaves"], "about": "Plane-wave PAW DFT, with waves that fade out about a cutoff of 510 eV and end at 561, the one k-point (¼, ¼, ¼) and 0.01 eV of Gaussian smearing. A learned potential proposed each route, and r²SCAN and HSE06 each relaxed its ends and its elastic band, unless a member's note says otherwise. The other hybrids are single points on HSE06's path, and the other functionals on r²SCAN's. Each member has its own lowest route, so the partner atoms can differ, as well as what the series changes. A route has a start and an end. Each is this route's own local minimum, with the reactants or the products side by side, and their lowest form can lie well under it. Against 10 measured activation energies of H₂'s reaction with dangling bonds and of the H's loss, with zero-point terms, HSE06 was 0.35 eV off on average (16% of their size). That missed our marks, but beat predicting no change between like cases. The others' mean misses were: HISS 0.36 eV (17%), r²SCAN 0.39 eV (18%). At the Si and Ge of a channel, its barriers counted from H₂ in the gas were on average 0.33 eV too low (21%), and its energies to free an H atom 0.48 eV too high (18%). Some of the measured barriers count from H₂ dissolved in the oxide, which could move that first error by 0.1 eV (6%) either way. Those are all in Si, SiGe, SiC or SiO₂, and no other material's, passivant's or step's energy was checked."}, {"for": ["HF", "H₂", "H₂O", "an H atom"], "about": "Plane-wave PAW DFT, with waves that fade out about a cutoff of 510 eV and end at 561, the one k-point (¼, ¼, ¼) and 0.01 eV of Gaussian smearing. A learned potential proposed each route, and r²SCAN and HSE06 each relaxed its ends and its elastic band, unless a member's note says otherwise. The other hybrids are single points on HSE06's path, and the other functionals on r²SCAN's. Each member has its own lowest route, so the partner atoms can differ, as well as what the series changes. A route has a start and an end. Each is this route's own local minimum, with the reactants or the products side by side, and their lowest form can lie well under it. A site alone was relaxed once from the clean stack's structure, with no search for lower forms. Against 10 measured activation energies of H₂'s reaction with dangling bonds and of the H's loss, with zero-point terms, HSE06 was 0.35 eV off on average (16% of their size). That missed our marks, but beat predicting no change between like cases. The others' mean misses were: HISS 0.36 eV (17%), r²SCAN 0.39 eV (18%). At the Si and Ge of a channel, its barriers counted from H₂ in the gas were on average 0.33 eV too low (21%), and its energies to free an H atom 0.48 eV too high (18%). Some of the measured barriers count from H₂ dissolved in the oxide, which could move that first error by 0.1 eV (6%) either way. Those are all in Si, SiGe, SiC or SiO₂, and no other material's, passivant's or step's energy was checked."}], "members": [{"member": "H that leaves", "note": "The step is Si–H–Si → Si–Si + H on a nearby anion, in a cell of charge +1.", "HSE06": 1.9, "HISS": 2.1, "r²SCAN": 1.92}, {"member": "HF", "note": "The step is Si–Si + HF → Si–F + H–Si. In HSE06 the path passes a well of at least 0.28 eV, so it is more than one step, and only one of its tops was climbed. In r²SCAN the path passes a well of at least 0.30 eV, so it is more than one step, and only one of its tops was climbed.", "HSE06": 2.03, "HISS": 2.13, "r²SCAN": 1.87, "r²SCAN+rVV10": 1.85, "RPBE": 2.06}, {"member": "H₂", "note": "The step is Si–Si + H₂ → Si–H + H–Si.", "HSE06": 2.53, "HISS": 2.68, "r²SCAN": 2.45, "r²SCAN+rVV10": 2.45, "RPBE": 2.55}, {"member": "H₂O", "note": "The step is Si–Si + H₂O → Si–OH + H–Si. In HSE06 the step between the relaxed ends differs from its name, as Si179–O267 also forms. In r²SCAN the program warned that an end may lie above its minimum, which would make the barrier from it too low. In r²SCAN the path dips at least 0.12 eV under its end on that side of the top, so the barrier from that dip is higher. The two paths differ in whether Si179–O267 changes, so some of the functionals' spread may come from that.", "HSE06": 2.12, "HISS": 2.28, "r²SCAN": 2.0, "r²SCAN+rVV10": 1.98, "RPBE": 2.11}, {"member": "an H atom", "note": "The step is Si–Si + a free H atom → Si• + H–Si, or a bridge of H.", "LC-ωPBE": 1.0}]}, {"quantity": "the reverse barrier, in eV", "methods_and_checks": [{"for": ["H that leaves"], "about": "Plane-wave PAW DFT, with waves that fade out about a cutoff of 510 eV and end at 561, the one k-point (¼, ¼, ¼) and 0.01 eV of Gaussian smearing. A learned potential proposed each route, and r²SCAN and HSE06 each relaxed its ends and its elastic band, unless a member's note says otherwise. The other hybrids are single points on HSE06's path, and the other functionals on r²SCAN's. Each member has its own lowest route, so the partner atoms can differ, as well as what the series changes. A route has a start and an end. Each is this route's own local minimum, with the reactants or the products side by side, and their lowest form can lie well under it. Against 10 measured activation energies of H₂'s reaction with dangling bonds and of the H's loss, with zero-point terms, HSE06 was 0.35 eV off on average (16% of their size). That missed our marks, but beat predicting no change between like cases. The others' mean misses were: HISS 0.36 eV (17%), r²SCAN 0.39 eV (18%). At the Si and Ge of a channel, its barriers counted from H₂ in the gas were on average 0.33 eV too low (21%), and its energies to free an H atom 0.48 eV too high (18%). Some of the measured barriers count from H₂ dissolved in the oxide, which could move that first error by 0.1 eV (6%) either way. Those are all in Si, SiGe, SiC or SiO₂, and no other material's, passivant's or step's energy was checked."}, {"for": ["HF", "H₂", "H₂O", "an H atom"], "about": "Plane-wave PAW DFT, with waves that fade out about a cutoff of 510 eV and end at 561, the one k-point (¼, ¼, ¼) and 0.01 eV of Gaussian smearing. A learned potential proposed each route, and r²SCAN and HSE06 each relaxed its ends and its elastic band, unless a member's note says otherwise. The other hybrids are single points on HSE06's path, and the other functionals on r²SCAN's. Each member has its own lowest route, so the partner atoms can differ, as well as what the series changes. A route has a start and an end. Each is this route's own local minimum, with the reactants or the products side by side, and their lowest form can lie well under it. A site alone was relaxed once from the clean stack's structure, with no search for lower forms. Against 10 measured activation energies of H₂'s reaction with dangling bonds and of the H's loss, with zero-point terms, HSE06 was 0.35 eV off on average (16% of their size). That missed our marks, but beat predicting no change between like cases. The others' mean misses were: HISS 0.36 eV (17%), r²SCAN 0.39 eV (18%). At the Si and Ge of a channel, its barriers counted from H₂ in the gas were on average 0.33 eV too low (21%), and its energies to free an H atom 0.48 eV too high (18%). Some of the measured barriers count from H₂ dissolved in the oxide, which could move that first error by 0.1 eV (6%) either way. Those are all in Si, SiGe, SiC or SiO₂, and no other material's, passivant's or step's energy was checked."}], "members": [{"member": "H that leaves", "note": "The step is Si–H–Si → Si–Si + H on a nearby anion, in a cell of charge +1.", "HSE06": 2.2, "HISS": 2.33, "r²SCAN": 2.06}, {"member": "HF", "note": "The step is Si–Si + HF → Si–F + H–Si. In HSE06 the path passes a well of at least 0.28 eV, so it is more than one step, and only one of its tops was climbed. In r²SCAN the path passes a well of at least 0.30 eV, so it is more than one step, and only one of its tops was climbed.", "HSE06": 1.88, "HISS": 2.12, "r²SCAN": 1.88, "r²SCAN+rVV10": 1.87, "RPBE": 1.56}, {"member": "H₂", "note": "The step is Si–Si + H₂ → Si–H + H–Si.", "HSE06": 1.86, "HISS": 2.09, "r²SCAN": 1.79, "r²SCAN+rVV10": 1.77, "RPBE": 1.6}, {"member": "H₂O", "note": "The step is Si–Si + H₂O → Si–OH + H–Si. In HSE06 the step between the relaxed ends differs from its name, as Si179–O267 also forms. In r²SCAN the program warned that an end may lie above its minimum, which would make the barrier from it too low. In r²SCAN the path dips at least 0.12 eV under its end on that side of the top, so the barrier from that dip is higher. The two paths differ in whether Si179–O267 changes, so some of the functionals' spread may come from that.", "HISS": 2.01, "r²SCAN": 1.57, "r²SCAN+rVV10": 1.56, "RPBE": 1.3}, {"member": "an H atom", "note": "The step is Si–Si + a free H atom → Si• + H–Si, or a bridge of H."}]}, {"quantity": "the reaction energy, in eV", "methods_and_checks": [{"for": ["H that leaves"], "about": "Plane-wave PAW DFT, with waves that fade out about a cutoff of 510 eV and end at 561, the one k-point (¼, ¼, ¼) and 0.01 eV of Gaussian smearing. A learned potential proposed each route, and r²SCAN and HSE06 each relaxed its ends and its elastic band, unless a member's note says otherwise. The other hybrids are single points on HSE06's path, and the other functionals on r²SCAN's. Each member has its own lowest route, so the partner atoms can differ, as well as what the series changes. A route has a start and an end. Each is this route's own local minimum, with the reactants or the products side by side, and their lowest form can lie well under it. Against 10 measured activation energies of H₂'s reaction with dangling bonds and of the H's loss, with zero-point terms, HSE06 was 0.35 eV off on average (16% of their size). That missed our marks, but beat predicting no change between like cases. The others' mean misses were: HISS 0.36 eV (17%), r²SCAN 0.39 eV (18%). At the Si and Ge of a channel, its barriers counted from H₂ in the gas were on average 0.33 eV too low (21%), and its energies to free an H atom 0.48 eV too high (18%). Some of the measured barriers count from H₂ dissolved in the oxide, which could move that first error by 0.1 eV (6%) either way. Those are all in Si, SiGe, SiC or SiO₂, and no other material's, passivant's or step's energy was checked."}, {"for": ["HF", "H₂", "H₂O", "an H atom"], "about": "Plane-wave PAW DFT, with waves that fade out about a cutoff of 510 eV and end at 561, the one k-point (¼, ¼, ¼) and 0.01 eV of Gaussian smearing. A learned potential proposed each route, and r²SCAN and HSE06 each relaxed its ends and its elastic band, unless a member's note says otherwise. The other hybrids are single points on HSE06's path, and the other functionals on r²SCAN's. Each member has its own lowest route, so the partner atoms can differ, as well as what the series changes. A route has a start and an end. Each is this route's own local minimum, with the reactants or the products side by side, and their lowest form can lie well under it. A site alone was relaxed once from the clean stack's structure, with no search for lower forms. Against 10 measured activation energies of H₂'s reaction with dangling bonds and of the H's loss, with zero-point terms, HSE06 was 0.35 eV off on average (16% of their size). That missed our marks, but beat predicting no change between like cases. The others' mean misses were: HISS 0.36 eV (17%), r²SCAN 0.39 eV (18%). At the Si and Ge of a channel, its barriers counted from H₂ in the gas were on average 0.33 eV too low (21%), and its energies to free an H atom 0.48 eV too high (18%). Some of the measured barriers count from H₂ dissolved in the oxide, which could move that first error by 0.1 eV (6%) either way. Those are all in Si, SiGe, SiC or SiO₂, and no other material's, passivant's or step's energy was checked."}], "members": [{"member": "H that leaves", "note": "The step is Si–H–Si → Si–Si + H on a nearby anion, in a cell of charge +1.", "HSE06": -0.3, "HISS": -0.24, "r²SCAN": -0.14}, {"member": "HF", "note": "The step is Si–Si + HF → Si–F + H–Si. In HSE06 the path passes a well of at least 0.28 eV, so it is more than one step, and only one of its tops was climbed. In r²SCAN the path passes a well of at least 0.30 eV, so it is more than one step, and only one of its tops was climbed.", "HSE06": 0.15, "HISS": 0.01, "r²SCAN": -0.01, "r²SCAN+rVV10": -0.02, "RPBE": 0.51}, {"member": "H₂", "note": "The step is Si–Si + H₂ → Si–H + H–Si.", "HSE06": 0.66, "HISS": 0.59, "r²SCAN": 0.66}, {"member": "H₂O", "note": "The step is Si–Si + H₂O → Si–OH + H–Si. In HSE06 the step between the relaxed ends differs from its name, as Si179–O267 also forms. In r²SCAN the program warned that an end may lie above its minimum, which would make the barrier from it too low. In r²SCAN the path dips at least 0.12 eV under its end on that side of the top, so the barrier from that dip is higher. The two paths differ in whether Si179–O267 changes, so some of the functionals' spread may come from that.", "HSE06": 0.37, "HISS": 0.26, "r²SCAN+rVV10": 0.42, "RPBE": 0.81}, {"member": "an H atom", "note": "The step is Si–Si + a free H atom → Si• + H–Si, or a bridge of H.", "HSE06": -1.06, "HISS": -1.1, "r²SCAN": -1.19, "r²SCAN+rVV10": -1.18, "RPBE": -0.99}]}, {"quantity": "the top's height over the separated reactants, with the site neutral, any molecule in the gas and any carrier at the band edge of GaN, in eV", "methods_and_checks": ["Plane-wave PAW DFT, with waves that fade out about a cutoff of 510 eV and end at 561, the one k-point (¼, ¼, ¼) and 0.01 eV of Gaussian smearing. A learned potential proposed each route, and r²SCAN and HSE06 each relaxed its ends and its elastic band, unless a member's note says otherwise. The other hybrids are single points on HSE06's path, and the other functionals on r²SCAN's. Each member has its own lowest route, so the partner atoms can differ, as well as what the series changes. A route has a start and an end. Each is this route's own local minimum, with the reactants or the products side by side, and their lowest form can lie well under it. A site alone was relaxed once from the clean stack's structure, with no search for lower forms. Against 10 measured activation energies of H₂'s reaction with dangling bonds and of the H's loss, with zero-point terms, HSE06 was 0.35 eV off on average (16% of their size). That missed our marks, but beat predicting no change between like cases. The others' mean misses were: HISS 0.36 eV (17%), r²SCAN 0.39 eV (18%). At the Si and Ge of a channel, its barriers counted from H₂ in the gas were on average 0.33 eV too low (21%), and its energies to free an H atom 0.48 eV too high (18%). Some of the measured barriers count from H₂ dissolved in the oxide, which could move that first error by 0.1 eV (6%) either way. Those are all in Si, SiGe, SiC or SiO₂, and no other material's, passivant's or step's energy was checked."], "members": [{"member": "HF", "note": "The step is Si–Si + HF → Si–F + H–Si. In HSE06 the path passes a well of at least 0.28 eV, so it is more than one step, and only one of its tops was climbed. In r²SCAN the path passes a well of at least 0.30 eV, so it is more than one step, and only one of its tops was climbed.", "HSE06": 1.73, "HISS": 1.81, "r²SCAN": 1.41, "r²SCAN+rVV10": 1.24, "RPBE": 1.94}, {"member": "H₂", "note": "The step is Si–Si + H₂ → Si–H + H–Si.", "HSE06": 2.56, "HISS": 2.68, "r²SCAN": 2.44, "r²SCAN+rVV10": 2.34, "RPBE": 2.75}, {"member": "H₂O", "note": "The step is Si–Si + H₂O → Si–OH + H–Si. In HSE06 the step between the relaxed ends differs from its name, as Si179–O267 also forms. In r²SCAN the program warned that an end may lie above its minimum, which would make the barrier from it too low. In r²SCAN the path dips at least 0.12 eV under its end on that side of the top, so the barrier from that dip is higher. The two paths differ in whether Si179–O267 changes, so some of the functionals' spread may come from that.", "HSE06": 1.95, "HISS": 2.04, "r²SCAN": 1.64, "RPBE": 2.28}, {"member": "an H atom", "note": "The step is Si–Si + a free H atom → Si• + H–Si, or a bridge of H.", "r²SCAN": 0.4}]}]}